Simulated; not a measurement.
{"formula": "Sr4RhTaO8", "space_group": "Cmmm", "property": "point defect", "of": {"defect": "Rh on Ta's site"}, "method": {"name": "r²SCAN supercell at one k-point, searched from several starting structures in PBEsol, corrected for its size, and set against HSE06's band edges", "program": "VASP 6.6.1, with our DFT code for the band edges and the permittivity, and pydefect 0.10.1 for the correction"}, "notes": ["Charges from 0 to −4 were calculated, in a supercell of 84 atoms whose images lie 11.1 Å apart. There, at one mean-value k-point, away from Γ, VASP relaxed 22 defect structures with PBEsol, and then, with r²SCAN, the best at each charge that the defect held. A relaxation stops, often at its first step in the second functional, once it is predicted to gain under 4 meV more in the first or 8 meV in the second, and that gain is counted. One that runs out of steps may have up to 50 meV left. The size correction (after Kumagai and Oba) uses a static permittivity of 13 to 21 by axis.", "The remaining notes are on the crystal's structure and ground state.", "In our tests on compounds of Rh, Ir, Pd, Pt or Au with oxygen or a halogen, the gap in r²SCAN was typically 30 to 50% narrower than HSE06's, which may itself be too wide."], "caution": "Some of these results are doubtful; see the notes after them.", "values": {"host_band_gap_eV": 3.5, "stable_charges": null, "transition_levels": [{"charges": "0/-1", "above_valence_band_eV": null, "below_conduction_band_eV": null}, {"charges": "-1/-2", "above_valence_band_eV": null, "below_conduction_band_eV": null}, {"charges": "-2/-3", "above_valence_band_eV": 3.09, "below_conduction_band_eV": 0.41}], "formation_energy_with_fermi_level_at_valence_band_top_eV": {"0": null, "-1": null, "-2": 2.71, "-3": 5.8, "-4": 9.53}, "formation_energy_with_fermi_level_in_mid_gap_eV": -0.78, "growth_for_these_energies": {"favours_the_defect": "most", "chemical_potentials_from_elements_at_0_K_eV": {"Rh": -0.3, "Ta": -9.05}, "in_equilibrium_with": ["solid Sr₂RhO₄ from the Materials Project"]}, "opposite_growth": {"chemical_potentials_from_elements_at_0_K_eV": {"Rh": 0.0, "Ta": -7.23}, "in_equilibrium_with": ["elemental Rh", "solid Sr₆Ta₂O₁₁ (structure by analogy)", "solid Sr₄Ta₂O₉ from Alexandria"], "adds_to_formation_energy_eV": 1.53}, "unpaired_electrons": {"0": 2, "-1": 1, "-2": 0, "-3": 1}}, "structure": {"cell": {"a": 5.574, "b": 12.697, "c": 5.568}, "sites": [["Sr", "4i", 0, 0.3524, 0], ["Sr", "4j", 0, 0.1453, 0.5], ["Rh", "2a", 0, 0, 0], ["Ta", "2c", 0.5, 0, 0.5], ["O", "4i", 0, 0.1642, 0], ["O", "4j", 0, 0.34, 0.5], ["O", "8o", 0.2529, 0, 0.2539]], "relaxed_in": "r²SCAN", "starting_structure": "a guess, made by putting other elements into another crystal's structure, and relaxing or resizing it with learned potentials"}, "ground_state": {"method": "r²SCAN", "program": "our DFT code", "energy_above_hull_meV_per_atom": 0, "magnetic_order": "none"}, "notes_on_the_results": {"notes": ["Aligned by the mean electrostatic potential, HSE06's valence-band top lies 0.96 eV below r²SCAN's, and its conduction-band bottom 0.68 eV above r²SCAN's, whose gap is 1.86 eV with the supercell's settings. These values leave out spin–orbit coupling, which hardly changes the ground state's gap. Unless it is said below, a deep level stays put while those edges move, so its depth changes by that edge's shift.", "At a charge of −2, it has 6 O at 2.01 to 2.11 Å, where Ta had 6 O at 1.94 to 2.03 Å. At a charge of −3, with one unpaired electron and 39% of the atoms' spin on one Rh, it has 6 O at 2.04 to 2.11 Å, where Ta had 6 O at 1.94 to 2.03 Å. At a charge of −1, with one unpaired electron and 39% of the atoms' spin on one Rh, it has 6 O at 1.99 to 2.08 Å, where Ta had 6 O at 1.94 to 2.03 Å. At a charge of 0, with two unpaired electrons, it has 6 O at 1.98 to 2.07 Å, where Ta had 6 O at 1.94 to 2.03 Å.", "The following capture's numbers are only for information, and aren't settled, since the energy of one of its two charges isn't. At a charge of −1 the defect can capture an electron from the conduction-band bottom, which frees 1.92 eV. The atoms then move, by 3.1 amu^½ Å in mass-weighted distance, and give 0.38 eV to phonons, so the emission peaks at 1.53 eV. Of that relaxation, 0.25 eV is the correction for the cell's size, mostly for the ions' polarisation beyond it. The motion and its forces are only those within the cell. By the forces that set off that motion, the phonons' mean energy is 58 meV. That makes the band 0.35 eV wide at half its height in the cold, and 0.39 eV at 300 K. The classical barrier to capture and the Huang–Rhys factor are too sensitive to the small forces that were left on the initial structure to be given. Any error in HSE06's gap passes into these energies. Stiff modes rule the phonons' mean energy, and far softer ones the atoms' motion, so a Huang–Rhys factor made from that energy couldn't be trusted. This isn't the light of a transition within Rh's own d or f shells, which wasn't calculated. The electron is taken from its band's edge, though by this method it first traps itself in this crystal, by 0.29 eV, which would lower the zero-phonon line by as much. In our tests in GaN, this method's emission peaks were 0.15 to 0.9 eV too low.", "Where Rh has a partly filled d or f shell, its levels are less sure, since r²SCAN misplaces such a shell. No run was made at a positive charge, since the search stops where PBEsol shows no level of the defect's own for more holes, so such a state isn't ruled out.", "This method gives each carrier all of its band edge's move from r²SCAN to HSE06, or none of it, though a carrier may really take a part. Carriers that several atoms near the defect share are given none, which may leave the calculated state too low at a charge of 0 and −1. So the energy at a charge of 0 or −1 turns on that, and isn't settled. That leaves the list of stable charges and the levels (0/−1) and (−1/−2) unsettled.", "These numbers aren't settled, and are only for information. The charges that came out stable are 0, −1, −2 and −3. With the Fermi level at the valence-band top, the formation energy came out at −0.07 eV at a charge of 0 and 1.13 eV at −1. Counted from the valence-band top, the runs put the level (0/−1) at 1.20 eV and the level (−1/−2) at 1.58 eV.", "O₂ is taken as no richer than at 1000 K and 1 bar, and all else is at 0 K. With the Fermi level less than 2.14 eV below the conduction-band bottom its energy is below zero, so it would form until it had pushed the Fermi level back.", "At a charge of −4, where it isn't stable, the last carriers may be the band's own, which only so small a cell holds near the defect. The level (−2/−3) lies inside r²SCAN's own conduction band, and would leave the gap if it moved with that edge to HSE06's. By this method, the last electron at a charge of −3 is bound hardly more deeply, if at all, than one that traps itself in the perfect crystal, which gains 0.29 eV with its self-interaction avoided. So it may belong or pass to the host, and that charge may not be stable. Each charge's spin was chosen at a k-point that splits degenerate levels, and in PBEsol unless another came close there, so a higher one may be the true one. Only the nearest neighbours are listed, so longer bonds may be left out. In such a compound of Rh and Ta, HSE06's gap may be too wide as well as too narrow, and the levels' depths err with it. The edges' error also passes into the formation energies of charged states, and of those with a shallow or localised carrier."], "on_the_method": {"known_error": "This sort of defect wasn't checked systematically, but donors' levels deeper than 0.1 eV were 0.4 eV from measured ones on average, and anion vacancies' 0.6 eV; formation energies were 0.5 eV off for Schottky and Frenkel pairs, nearly all in halides, and a like calculation of neutral oxygen vacancies was 0.8 eV off."}}, "run_times": {"this_property": ["Our DFT code, r²SCAN single point (14 atoms, 48 k-points): 13 s on 4 vCPUs (Intel Xeon).", "Our DFT code, HSE06 single point with band energies (14 atoms, 48 k-points, bands at 3 k-points): 2.2 min on 16 vCPUs (Intel Xeon).", "Our DFT code, r²SCAN single point with band energies (14 atoms, 162 k-points, bands at 4 k-points): 22 s on 4 vCPUs (Intel Xeon).", "Our DFT code, r²SCAN DFPT Γ-point phonons, permittivity and Born charges with their ground state (14 atoms, 96 k-points, further k-points of its own for the field's response): 52 s on 16 vCPUs (AMD EPYC).", "pydefect, finite-size charge corrections, 36 runs: 2 to 7 s each on 4 vCPUs (Intel Xeon), summing to 2.2 min.", "Its runs, timed or not, include those on the perfect crystal, and any on an element, but not those behind its hull of competing phases."]}}